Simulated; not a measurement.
{"formula": "Al4SiO8", "space_group": "C2/m", "property": "point defect", "of": {"defect": "Al vacancy", "site": ["Al", "4i", 0.4611, 0, 0.2804]}, "method": {"name": "HSE06 supercell at one k-point, with the atoms held where r²SCAN left them after a search in PBEsol, and corrected for its size", "program": "VASP 6.6.1, with our DFT code for the band gap and the permittivities, and pydefect 0.10.1 for the correction", "known_error": "This sort of defect wasn't checked systematically, but donors' levels deeper than 0.1 eV were 0.3 eV from measured ones on average, and anion vacancies' 0.5 eV; it binds localised holes less deeply than our study in r²SCAN, by up to 2 eV in the widest gaps."}, "notes": ["At a charge of −1 or above, the vacancy's holes can bond the anions around it in many ways. So further starting structures brought those anions together, or moved one towards the empty site. The most promising new structures, if any, were also relaxed in r²SCAN, and count where it finds them clearly lower. A still lower one isn't ruled out.", "Only the nearest neighbours are listed, so longer bonds may be left out.", "The remaining notes are on the crystal's structure and ground state.", "The gap in r²SCAN is typically 20 to 30% too narrow, by our tests."], "caution": "Some of these results are doubtful; see the notes after them.", "structure": {"cell": {"a": 11.779, "b": 2.854, "c": 9.036, "beta": 125.56}, "sites": [["Al", "4i", 0.2415, 0, 0.6399], ["Al", "4i", 0.4611, 0, 0.2804], ["Si", "2a", 0, 0, 0], ["O", "4i", 0.1116, 0, 0.6974], ["O", "4i", 0.1577, 0, 0.2116], ["O", "4i", 0.3558, 0, 0.5391], ["O", "4i", 0.4427, 0, 0.0728]], "relaxed_in": "r²SCAN", "starting_structure": "a calculated one from the Open Quantum Materials Database"}, "values": {"host_band_gap_eV": 6.63, "stable_charges": null, "transition_levels": [{"charges": "+1/-2", "above_valence_band_eV": null, "below_conduction_band_eV": null}, {"charges": "-2/-3", "above_valence_band_eV": 2.62, "below_conduction_band_eV": 4.01}]}, "ground_state": {"method": "r²SCAN", "program": "our DFT code", "energy_above_hull_meV_per_atom": 61, "magnetic_order": "none"}, "notes_on_the_results": {"notes": ["Charges from +1 to −3 were calculated, in a supercell of 104 atoms whose images lie 10.7 Å apart. There, at one mean-value k-point, away from Γ, VASP relaxed 35 defect structures with PBEsol, and then, with r²SCAN, the best at each charge that the defect held. A relaxation stops, often at its first step in the second functional, once it is predicted to gain under 4 meV more in the first or 8 meV in the second, and that gain is counted. One that runs out of steps may have up to 50 meV left. The size correction (after Kumagai and Oba) uses a static permittivity of 7.1 to 10.0 by axis. Of two sites it is on the one that is lowest at a charge of −3, by 1.45 eV in PBEsol. Its other charges were started only there, and on another site its levels may differ.", "VASP then ran HSE06 on four of the defect's structures and on the perfect cell, with the atoms held. Those are the states that were stable in r²SCAN or might become so, and the hybrid hasn't tested any other charge. The valence-band top is the perfect cell's highest level, moved by r²SCAN's step from its k-point to the true top, and the gap of 6.6 eV is HSE06's by our DFT code.", "As the Fermi level rises through the gap, the defect's charge seems to go from +1 to −2, then −3. (+1/−2) isn't settled: at a charge of −1, a further hole may well be held like the one before it, but this method can't show by how much. Whatever that state's energy, the charges 0 and −2 cross 1.18 eV above the valence-band top and 5.45 eV below the conduction-band bottom. The charge of +1 may not be stable at all, since the state at a charge of −1 may lie lower. (−2/−3) lies 2.62 eV above the valence-band top and 4.01 eV below the conduction-band bottom.", "Counting from the valence-band top, the study from r²SCAN's energies, in the same gap, has (+1/−2) unsettled at 1.05 eV; (−2/−3) at 3.55 eV. That study's energy at a charge of −2 isn't plain r²SCAN's, whose self-interaction tends to spread a carrier. The trapped hole's energy is taken from its orbital, as calculated in the same structure without that carrier. Not all of that study's levels are settled.", "At a charge of −3, one Al atom nearby moves 1.8 Å, to lie between two empty sites, and then has 6 O at 1.89 to 1.95 Å. At a charge of −2, with one unpaired electron and 80% of the atoms' spin on one O, one Al atom nearby moves 1.7 Å, to lie between two empty sites, and then has 6 O at 1.89 to 1.95 Å. At a charge of +1, one O atom nearby moves 2.3 Å, into the empty site, and then has 2 O at 1.62 Å.", "At a charge of 0, HSE06 leaves a force of 1.5 eV/Å, net of any in the perfect cell, on an atom of a localised state that misses being stable by 0.05 eV, so that state might gain up to some tenths of an eV by relaxing. With self-interaction taken out, the study in r²SCAN traps a hole 3.55 eV from the valence-band top, at a charge of −2. Methods can differ by half an eV or more on such a carrier, even on one structure.", "These further numbers aren't settled. By HSE06's own states, at +1, 0, −2 and −3, (+1/−2) lies 1.21 eV above the valence-band top.", "HSE06 often makes so wide a gap too narrow, by a few tenths of an eV or, in the widest, by over 2 eV, so levels may lie further from one edge or both than is given, and one just inside the true gap may be missed."]}, "run_times": {"this_property": ["Our DFT code, r²SCAN single point (13 atoms, 80 k-points): 5 s on 4 vCPUs (Intel Xeon 6975P-C).", "Our DFT code, HSE06 single point with band energies (13 atoms, 48 k-points, bands at 1 k-point): 3.9 min on 16 vCPUs (AMD EPYC).", "Our DFT code, r²SCAN single point with band energies (13 atoms, 144 k-points, bands at 4 k-points): 7 s on 4 vCPUs (AMD EPYC).", "Our DFT code, r²SCAN DFPT Γ-point phonons, permittivity and Born charges with their ground state (13 atoms, 80 k-points, further k-points of its own for the field's response): 16 s on 16 vCPUs (AMD EPYC).", "pydefect, finite-size charge corrections, 48 runs: 2 to 4 s each on 4 vCPUs, summing to 1.9 min.", "Its runs, timed or not, include those on the perfect crystal, and the semilocal search for the defect's structures."]}}